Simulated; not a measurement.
{"material": "amorphous SiO₂/largely crystalline HfO₂ with an oxide layer of 75% Pb and 25% Sm", "family": "dipole layers between amorphous silica and largely crystalline hafnia", "design": {"dopant": "Pb", "codopant": "Sm", "share": 25}, "added_cations_1e14_per_cm2": {"Pb": 5.44, "Sm": 1.81}, "method": "Learned potentials made this structure. NEP89 quenched the two films, and PET-MAD relaxed them, and then, with every mass set to 25 u, melted the middle of the stack at 5000 K, held it at 3200 K for 4.5 ps, cooled it to 1400 K in 9 ps and then to 100 K, and relaxed it. r²SCAN in our DFT code at 500 eV (PAW, Γ point, dipole correction) then relaxed it for up to 12 steps, towards 0.12 eV/Å. Atoms tagged 0 stayed where the potentials put them, and those tagged 2 moved as one body. The undoped stacks' and crystalline oxides' values were calculated beforehand in our DFT code, with the same PAW files. A threshold shift is the vacuum step of a blank, which is the same stack with a layer of HfO₂, less this stack's. The learned potential is poor for open 4f shells, so it melted Y in place of Sm, and only the DFT relaxation tells the two apart. There Sm is trivalent, with its 4f electrons held in the core, so their levels are left out of the gap.", "check_against_measurements": "This method missed its check: for six elements, differences between mean shifts were 0.32 V off, where 0.25 was allowed and predicting no change gives 0.44. That supports a large change's direction, and not its size. The other quantities are unchecked. No measured shift was compared for Pb. No measured shift was compared for Sm.", "limits": "There is no silicon channel, gate metal or fixed charge, and the layer was put at the interface by hand. The potentials have no explicit long-range electrostatics. PET-MAD's energies favour large dipoles more than r²SCAN's do, so it probably exaggerates differences between layers. The slab's free faces can set its gap. The melt's height is fixed by an assumed volume for each oxide, which the added thickness mostly repeats.", "note": "This is one small glass. Its step scatters from glass to glass by 0.6 to 1.2 V, depending on the layer, so only the mean of many is a prediction. A state's shares are as our DFT code divides it among the atoms, and another division would give other shares.", "caution": "Some of these results are doubtful; see the notes after them.", "zero_of_the_shifts": "The blank only adds HfO₂ to HfO₂, which should shift nothing, yet its vacuum step lies 0.26 ± 0.05 V from that of the stack with no layer, for an unknown cause. So the zero of these shifts is unsure by about that much, and those from the blank were mostly more negative than the measured ones.", "threshold_shift_of_all_cells_V": {"mean": -0.701, "standard_error": 0.072, "cells": 126, "mean_from_the_stack_with_no_layer": -0.436}, "r2SCAN": {"vacuum_step_hafnia_less_silica_eV": -0.244, "slab_gap_eV": 2.923, "highest_filled_state_shares": {"Si": 0.0, "O": 0.95, "Hf": 0.05, "Pb": 0.0, "Sm": 0.0}, "lowest_empty_state_shares": {"Si": 0.01, "O": 0.39, "Hf": 0.09, "Pb": 0.5, "Sm": 0.01}, "threshold_shift_V": -1.777, "largest_force_left_eV_per_angstrom": 0.111, "dopants": {"Pb": {"effective_coordination_number": 3.34, "oxygen_bond_angstrom": 2.346, "share_of_its_oxygens_on_Si": 0.42, "share_of_its_oxygens_on_Hf": 0.58}, "Sm": {"effective_coordination_number": 5.74, "oxygen_bond_angstrom": 2.355, "share_of_its_oxygens_on_Si": 0.73, "share_of_its_oxygens_on_Hf": 0.18}}, "Si_O_Si_bridges": 42, "oxygens_on_one_Si": 12, "O_O_bonds": 0}, "structure_from_the_learned_potentials": {"cell_angstrom": [10.5, 10.5, 30.0], "elements": "Si O O Si O O Si O O O O O O O O O O O Si Si O Si O O O O Si Si O O Si O O Si Si O Si O Si Si O O O O Si Si O O O O O O O Si Si O O O Si Si Si O O Si O O O Si O O O Si O Hf Hf O Hf O O O Hf O O Hf O O O O O O Hf Hf Hf O O O O Hf O Hf Hf O O Hf Hf O O Hf O Hf Hf O Hf O Hf O Hf O O O O O Hf O O Hf O O O Hf O O O O O O O O O O O Hf O Hf O O O Pb O Pb Pb O O Sm O Sm O Pb Pb O Pb", "tags": "11011001011100100110111101100100010001010000011110010010001101101000101011122212211221222112121122221112122112222112111122112212112121122122111211111111111111111", "positions_angstrom": [[4.987, 1.04, 12.834], [3.533, 6.792, 9.933], [6.627, 9.704, 5.639], [9.298, 2.93, 11.8], [7.022, 9.127, 14.489], [6.718, 4.893, 7.833], [4.509, 2.993, 8.546], [5.872, 2.934, 9.412], [7.6, 8.615, 7.931], [3.483, 7.992, 12.143], [3.933, 4.775, 12.95], [7.521, 10.282, 9.814], [5.556, 5.339, 5.496], [1.045, 4.351, 6.156], [3.852, 9.52, 10.005], [8.348, 3.036, 8.496], [1.243, 9.675, 5.77], [7.458, 4.806, 10.364], [2.942, 3.533, 12.691], [0.204, 8.68, 6.546], [6.265, 1.335, 13.9], [7.255, 0.686, 11.106], [1.398, 10.241, 12.603], [10.215, 10.187, 10.566], [4.457, 6.346, 7.615], [7.998, 2.114, 11.184], [3.059, 8.187, 10.601], [7.862, 9.688, 6.716], [9.864, 2.401, 6.459], [10.195, 3.588, 10.611], [4.021, 10.445, 8.656], [7.293, 3.114, 6.048], [2.915, 6.08, 5.523], [1.145, 3.016, 10.137], [3.371, 5.82, 8.678], [4.822, 3.277, 6.966], [7.117, 3.914, 9.077], [8.849, 4.16, 12.725], [1.555, 5.878, 6.412], [7.397, 0.152, 13.952], [3.652, 4.265, 9.095], [3.831, 10.454, 5.535], [1.917, 5.953, 7.993], [3.85, 1.557, 8.745], [6.113, 4.17, 6.494], [0.6, 0.624, 11.578], [6.836, 7.848, 10.649], [2.169, 3.717, 11.251], [5.668, 0.979, 11.346], [1.891, 1.73, 6.388], [5.171, 9.845, 7.674], [1.454, 1.462, 10.471], [8.015, 0.734, 7.204], [0.844, 2.901, 6.893], [2.016, 2.96, 15.583], [9.223, 9.119, 6.038], [2.683, 10.059, 7.82], [0.941, 3.118, 8.506], [0.108, 8.858, 9.74], [7.683, 8.668, 9.562], [2.395, 0.167, 6.333], [1.44, 8.225, 10.392], [1.925, 3.418, 13.983], [8.362, 2.306, 7.025], [7.642, 10.217, 12.372], [4.749, 7.971, 5.616], [0.517, 7.113, 6.155], [4.431, 6.442, 6.001], [9.213, 7.98, 9.956], [0.293, 8.938, 8.153], [0.307, 9.218, 15.993], [5.069, 9.499, 6.075], [0.496, 9.679, 18.45], [6.472, 2.13, 20.425], [10.091, 7.94, 17.631], [3.692, 9.033, 22.685], [4.809, 7.284, 22.974], [6.174, 0.281, 24.446], [8.482, 8.615, 18.638], [3.69, 5.538, 22.685], [4.807, 0.283, 22.971], [5.366, 4.865, 18.369], [7.502, 4.009, 20.173], [7.473, 9.027, 24.074], [3.692, 2.035, 22.683], [1.44, 7.325, 18.919], [8.942, 5.53, 22.686], [6.218, 2.027, 22.488], [8.617, 0.277, 24.496], [7.375, 6.778, 20.295], [9.34, 8.83, 14.708], [2.224, 9.031, 24.078], [9.075, 5.536, 20.295], [3.368, 3.785, 24.498], [4.471, 6.876, 20.442], [3.388, 9.265, 17.401], [8.617, 3.776, 24.495], [4.806, 3.786, 22.971], [8.622, 7.279, 24.502], [7.469, 2.026, 24.072], [0.831, 8.964, 20.408], [5.504, 8.977, 18.994], [4.911, 7.339, 14.695], [2.221, 2.034, 24.073], [1.36, 5.413, 17.838], [0.925, 3.784, 24.447], [8.943, 9.027, 22.685], [7.216, 8.953, 20.076], [4.534, 10.084, 13.292], [10.061, 7.279, 22.977], [10.057, 3.778, 22.972], [0.972, 9.022, 22.494], [7.472, 5.528, 24.074], [7.478, 0.419, 20.217], [4.238, 0.126, 19.136], [3.373, 7.286, 24.504], [1.779, 10.412, 17.093], [4.883, 0.606, 20.889], [3.214, 6.238, 17.437], [10.377, 0.12, 20.887], [6.22, 9.025, 22.49], [6.18, 7.279, 24.448], [4.056, 3.423, 18.144], [10.106, 3.934, 20.856], [6.175, 3.782, 24.446], [2.221, 5.534, 24.077], [0.626, 6.599, 16.303], [0.968, 2.027, 22.49], [9.859, 5.839, 18.474], [5.855, 5.367, 20.237], [6.219, 5.529, 22.489], [9.652, 7.368, 13.396], [0.97, 5.528, 22.492], [4.948, 3.642, 20.828], [2.379, 4.061, 18.95], [3.367, 0.285, 24.496], [8.941, 2.026, 22.682], [8.636, 7.61, 16.105], [0.93, 7.278, 24.453], [0.926, 0.283, 24.447], [5.348, 1.879, 18.664], [3.49, 7.655, 18.867], [10.072, 7.351, 20.858], [10.057, 0.278, 22.972], [6.875, 6.24, 12.876], [0.964, 3.916, 16.39], [2.814, 9.314, 20.006], [6.231, 4.177, 12.421], [1.764, 1.366, 15.701], [6.211, 7.931, 16.387], [0.844, 2.177, 20.169], [8.814, 0.336, 14.643], [3.837, 2.148, 12.782], [8.546, 6.311, 11.6], [10.187, 1.705, 12.4], [5.7, 8.059, 12.736], [3.499, 3.375, 16.204], [9.612, 5.489, 15.078], [2.622, 9.161, 13.934], [2.754, 1.247, 18.302], [3.222, 5.974, 14.923]]}, "structure_after_r2SCAN": {"cell_angstrom": [10.5, 10.5, 30.0], "elements": "Si O O Si O O Si O O O O O O O O O O O Si Si O Si O O O O Si Si O O Si O O Si Si O Si O Si Si O O O O Si Si O O O O O O O Si Si O O O Si Si Si O O Si O O O Si O O O Si O Hf Hf O Hf O O O Hf O O Hf O O O O O O Hf Hf Hf O O O O Hf O Hf Hf O O Hf Hf O O Hf O Hf Hf O Hf O Hf O Hf O O O O O Hf O O Hf O O O Hf O O O O O O O O O O O Hf O Hf O O O Pb O Pb Pb O O Sm O Sm O Pb Pb O Pb", "tags": "11011001011100100110111101100100010001010000011110010010001101101000101011122212211221222112121122221112122112222112111122112212112121122122111211111111111111111", "positions_angstrom": [[4.822, 1.112, 12.745], [3.494, 6.8, 9.933], [6.627, 9.704, 5.639], [9.217, 2.909, 11.796], [6.775, 9.267, 14.557], [6.718, 4.893, 7.833], [4.509, 2.993, 8.546], [5.882, 2.91, 9.373], [7.6, 8.615, 7.931], [3.355, 8.014, 12.152], [3.83, 4.856, 12.933], [7.445, 10.287, 9.82], [5.556, 5.339, 5.496], [1.045, 4.351, 6.156], [3.82, 9.506, 9.993], [8.348, 3.036, 8.496], [1.243, 9.675, 5.77], [7.403, 4.774, 10.382], [2.83, 3.639, 12.628], [0.204, 8.68, 6.546], [6.086, 1.444, 13.818], [7.132, 0.689, 11.103], [1.301, 10.195, 12.522], [10.198, 10.292, 10.449], [4.457, 6.346, 7.615], [7.909, 2.094, 11.205], [2.994, 8.193, 10.601], [7.862, 9.688, 6.716], [9.864, 2.401, 6.459], [10.098, 3.563, 10.588], [4.021, 10.445, 8.656], [7.293, 3.114, 6.048], [2.915, 6.08, 5.523], [1.082, 3.066, 10.139], [3.371, 5.82, 8.678], [4.822, 3.277, 6.966], [7.117, 3.914, 9.077], [8.789, 4.126, 12.74], [1.555, 5.878, 6.412], [7.193, 0.246, 13.958], [3.652, 4.265, 9.095], [3.831, 10.454, 5.535], [1.917, 5.953, 7.993], [3.85, 1.557, 8.745], [6.113, 4.17, 6.494], [0.556, 0.66, 11.546], [6.791, 7.818, 10.594], [2.058, 3.886, 11.191], [5.542, 0.99, 11.275], [1.891, 1.73, 6.388], [5.171, 9.845, 7.674], [1.47, 1.545, 10.529], [8.015, 0.734, 7.204], [0.844, 2.901, 6.893], [1.743, 2.994, 15.473], [9.223, 9.119, 6.038], [2.683, 10.059, 7.82], [0.941, 3.118, 8.506], [0.078, 8.906, 9.73], [7.641, 8.681, 9.558], [2.395, 0.167, 6.333], [1.38, 8.233, 10.381], [1.774, 3.445, 13.871], [8.362, 2.306, 7.025], [7.439, 10.21, 12.389], [4.749, 7.971, 5.616], [0.517, 7.113, 6.155], [4.431, 6.442, 6.001], [9.181, 8.057, 9.958], [0.293, 8.938, 8.153], [0.047, 9.259, 15.934], [5.069, 9.499, 6.075], [0.136, 9.686, 18.378], [6.108, 2.073, 20.339], [9.76, 7.947, 17.586], [3.26, 8.962, 22.575], [4.378, 7.214, 22.864], [5.742, 0.211, 24.336], [8.104, 8.564, 18.584], [3.259, 5.467, 22.575], [4.375, 0.212, 22.861], [4.96, 4.814, 18.272], [7.091, 3.954, 20.072], [7.041, 8.956, 23.964], [3.26, 1.965, 22.573], [1.072, 7.312, 18.858], [8.51, 5.46, 22.576], [5.787, 1.957, 22.378], [8.185, 0.206, 24.386], [6.969, 6.712, 20.205], [9.097, 8.898, 14.672], [1.792, 8.961, 23.968], [8.683, 5.492, 20.184], [2.936, 3.714, 24.388], [4.067, 6.826, 20.356], [3.027, 9.325, 17.321], [8.185, 3.705, 24.385], [4.375, 3.715, 22.861], [8.19, 7.208, 24.392], [7.038, 1.956, 23.962], [0.464, 8.922, 20.332], [5.129, 8.915, 18.926], [4.745, 7.337, 14.706], [1.79, 1.963, 23.963], [1.023, 5.421, 17.77], [0.494, 3.713, 24.337], [8.512, 8.956, 22.575], [6.841, 8.882, 20.04], [4.335, 10.194, 13.257], [9.629, 7.208, 22.867], [9.625, 3.708, 22.862], [0.541, 8.951, 22.384], [7.04, 5.457, 23.964], [7.084, 0.347, 20.158], [3.908, 0.11, 19.026], [2.942, 7.215, 24.394], [1.425, 10.469, 17.048], [4.485, 0.556, 20.79], [2.861, 6.293, 17.344], [9.967, 0.061, 20.782], [5.788, 8.954, 22.38], [5.748, 7.208, 24.338], [3.682, 3.333, 18.124], [9.678, 3.87, 20.741], [5.744, 3.711, 24.336], [1.79, 5.463, 23.967], [0.303, 6.639, 16.246], [0.537, 1.956, 22.38], [9.503, 5.801, 18.368], [5.446, 5.303, 20.137], [5.788, 5.458, 22.379], [9.528, 7.474, 13.391], [0.538, 5.457, 22.382], [4.528, 3.562, 20.693], [1.989, 4.051, 18.84], [2.936, 0.214, 24.386], [8.509, 1.956, 22.572], [8.35, 7.654, 16.029], [0.498, 7.208, 24.343], [0.494, 0.213, 24.337], [5.049, 1.808, 18.556], [3.138, 7.674, 18.8], [9.667, 7.301, 20.741], [9.626, 0.207, 22.862], [6.85, 6.255, 12.928], [0.674, 3.99, 16.215], [2.433, 9.317, 19.911], [6.148, 4.232, 12.491], [1.439, 1.409, 15.618], [6.003, 7.95, 16.433], [0.392, 2.108, 20.061], [8.623, 0.442, 14.603], [3.723, 2.26, 12.619], [8.578, 6.32, 11.591], [10.121, 1.695, 12.382], [5.607, 8.11, 12.727], [3.203, 3.37, 16.151], [9.305, 5.491, 15.092], [2.482, 9.21, 13.957], [2.431, 1.299, 18.249], [3.001, 6.039, 14.919]]}, "notes_on_the_results": {"known_limit": "Where our DFT code holds a lanthanide's 4f shell in the core, it uses pslibrary's PAW files with an added f projector. That projector was set by agreement with VASP, so a repeat in VASP isn't wholly independent. "}, "run_times": ["melt and quench of 2 cells with the learned potential PET-MAD, 64 runs (161 atoms): 2,015 to 6,331 s each on 4 vCPUs (AMD EPYC, Intel Xeon).", "r²SCAN relaxation in our DFT code, 127 runs (161 atoms): 126 to 974 s each on 16 vCPUs (AMD EPYC, Intel Xeon).", "HSE06 single point in our DFT code, 4 runs (161 atoms): 677 to 1,255 s each on 16 vCPUs (AMD EPYC, Intel Xeon)."]}